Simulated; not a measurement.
{"formula": "SrFe2OS2", "space_group": "Pmmn", "property": "dielectric response", "method": {"name": "r²SCAN finite displacements for the vibrations and the Born charges, by forces and Berry phases, and HSE06 perturbation theory for the electronic permittivity, at 0 K, in its magnetic order and averaged over that order's domains", "program": "dft", "known_error": "In our tests of this method on magnetic insulators in which HSE06 gave a value, most of them with a U, the electronic permittivity was typically 5% from the measured one (12 crystals, whose mean errors reached 10%), and the static one typically 7% (15, many measured at room temperature, whose mean errors reached 21%)."}, "notes": ["Perturbation theory here doesn't take r²SCAN with spin, so the electronic permittivity is HSE06's, on the same structure.", "The indices and the reflectance, at normal incidence, hold well below the gap and above the vibrations, and the polarisability is by Clausius and Mossotti's relation. A single permittivity is a mean over directions, and the single index and the reflectance follow from the mean electronic permittivity. The principal indices are listed lowest first, and the birefringence is their spread.", "Tensors have x along a and y in the plane of a and b, and a Born tensor is that of the atom at its site's listed position, with a row for each direction of the field.", "The listed frequencies are harmonic, at Γ and transverse, with each degenerate set given once. Stability away from Γ wasn't calculated.", "The remaining notes are on the crystal's structure and ground state.", "r²SCAN can choose the wrong magnetic order, or give one to a crystal that really has none."], "caution": "Some of these results are doubtful; see the notes after them.", "structure": {"origin_choice": 2, "cell": {"a": 3.857, "b": 9.212, "c": 6.323}, "sites": [["Sr", "2a", 0.25, 0.25, 0.0017], ["Fe", "4e", 0.25, 0.5704, 0.3847], ["O", "2b", 0.25, 0.75, 0.2462], ["S", "4e", 0.25, 0.5481, 0.7469]], "relaxed_in": "r²SCAN", "starting_structure": "a calculated one from the Materials Project"}, "values": {"static_permittivity": 12.5, "electronic_permittivity": 6.58, "ionic_permittivity": 5.93, "refractive_index": 2.57, "principal_refractive_indices": [2.17, 2.551, 2.919], "birefringence": 0.749, "reflectance_below_the_gap": 0.193, "electronic_polarisability_Å3_per_formula_unit": 17.4, "static_permittivity_tensor": [[11.7, 0, 0], [0, 8.96, 0], [0, 0, 16.8]], "electronic_permittivity_tensor": [[8.52, 0, 0], [0, 4.71, 0], [0, 0, 6.51]], "born_charges_e": [{"site": "Sr", "mean": 3.11, "tensor": [[2.58, 0, 0], [0, 2.35, 0], [0, 0, 4.39]]}, {"site": "Fe", "mean": 1.55, "tensor": [[1.2, 0, 0], [0, 2.12, -0.94], [0, -0.41, 1.32]]}, {"site": "O", "mean": -3.06, "tensor": [[-1.82, 0, 0], [0, -4.33, 0], [0, 0, -3.02]]}, {"site": "S", "mean": -1.57, "tensor": [[-1.58, 0, 0], [0, -1.12, -0.08], [0, -0.4, -2.01]]}], "infrared_active_frequencies_cm-1": [94, 119, 124, 125, 167, 237, 245, 283, 293, 308, 320, 420, 587], "permittivity_that_each_adds": [0.07, 0.46, 0.24, 1.57, 1.0, 0.32, 0.21, 0.66, 0.18, 0.0, 0.25, 0.42, 0.57], "other_optical_frequencies_cm-1": [84, 84, 99, 100, 123, 142, 144, 155, 175, 204, 212, 234, 282, 291, 293, 301, 321, 332, 429, 644], "highest_polar_longitudinal_frequency_cm-1": 688}, "ground_state": {"method": "r²SCAN", "program": "dft", "energy_above_hull_meV_per_atom": 0, "magnetic_order": "antiferromagnetic"}, "notes_on_the_results": {"notes": ["Of the 5.93 that the ions add to the mean permittivity, 1.57 comes from the vibration at 125 cm⁻¹ (kinetic energy 51% Sr, 34% Fe and 15% S), 1.00 from that at 167 cm⁻¹ (44% Fe, 29% S, 16% Sr and 11% O) and 0.66 from that at 283 cm⁻¹ (58% S and 32% Fe). The lowest vibration that adds 0.1 or more is at 119 cm⁻¹ (61% Sr and 27% Fe), and adds 0.46. The polar vibrations' mean frequency, weighted by what each adds and taken over inverse squares, is 167 cm⁻¹.", "The lowest optical vibration's kinetic energy is 68% Fe and 32% S, and the highest one's 88% O and 11% Fe.", "Where the gap without exact exchange is narrow or closed, as it is here, HSE06's electronic permittivity can be far off.", "Whether it has a gap depends on its magnetic state, since it is a metal in at least one other that was tried.", "The structure's symmetry forbids piezoelectricity.", "For comparison, the crystal was relaxed again and calculated wholly in PBEsol, with a U of 3.5 eV on Fe. Its volume there is 2.2% larger. Its gap on the k-mesh is then 2.01 eV. That gives a mean electronic permittivity of 6.31 and a static one of 12.6, with the lowest vibration at 74 cm⁻¹. That relaxation, and any run in PBEsol with phonons or Berry phases, count in this record's times, but not in its values.", "The remaining notes are on the crystal's structure and ground state.", "In its magnetic order, a distortion strains the crystal by up to 1.0% and shifts atoms by up to 0.05 Å, which is averaged out in the structure that is given.", "Without a U, the gap in r²SCAN of a compound with moments on an open d shell can be several times too narrow."]}, "run_times": {"this_property": ["r²SCAN finite-difference Γ-point phonons with their ground state (24 atoms, 90 k-points, spin-polarised): 24 min on 16 vCPUs (AMD EPYC).", "r²SCAN single point with Berry-phase polarisation, 21 runs (24 atoms, 120 k-points, spin-polarised): 22 s to 2.3 min each on 16 vCPUs (AMD EPYC), summing to 35 min.", "HSE06 single point (24 atoms, 24 k-points, spin-polarised): 76 s on 16 vCPUs (AMD EPYC).", "HSE06 DFPT permittivity and Born charges with their ground state (24 atoms, 24 k-points, further k-points of its own for the field's response, spin-polarised): 14 min on 32 vCPUs (AMD EPYC).", "PBEsol+U single point, 4 runs (24 atoms, spin-polarised): from 13 s (12 k-points, light settings) to 24 s (24 k-points) on 4 vCPUs (AMD EPYC), summing to 75 s.", "PBEsol+U single point (24 atoms, 80 k-points, spin-polarised): 17 s on 16 vCPUs (AMD EPYC).", "PBEsol+U search for the lowest filling of the orbitals, 2 runs (24 atoms, 8 k-points, spin-polarised, light settings): 19 to 62 s each on 4 vCPUs (AMD EPYC).", "PBEsol+U relaxation (24 atoms, 24 k-points, spin-polarised, 9 steps): 32 s on 16 vCPUs (AMD EPYC).", "PBEsol+U single point with band energies, 3 runs (24 atoms, 80 k-points, spin-polarised): from 26 s (bands at 15 k-points) to 42 s (bands at 76 k-points) on 16 vCPUs (AMD EPYC), summing to 97 s.", "PBEsol+U DFPT Γ-point phonons, permittivity and Born charges with their ground state (24 atoms, 36 k-points, 144-point k-mesh for the field's response in a reduced basis, spin-polarised): 69 min on 16 vCPUs (AMD EPYC).", "Together these used 43 vCPU-hours."]}}